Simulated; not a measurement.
{"step": "Ta(NH)F* → Ta(HF)N*", "face": "ε-TaN(10-11)", "about": "Part of a network of reactions for the thermal atomic layer deposition of TaN on itself. The slab was cut from the crystal at rev-vdW-DF2's lattice (a = 5.210, c = 2.913 Å), and is 9.2 Å thick, with its lowest 58% of atoms held and N outermost. In rev-vdW-DF2 it had the lowest surface energy of 12 endings with the film's own formula, of 4 low-index faces that aren't polar, each in its smallest cell. In rev-vdW-DF2's tests of this slab with Cl, CO and an adatom, a finer k-mesh than the energies' moved an energy of adsorption by up to 0.02 eV (0.7%), a wider cell (where the site was the same) by 0.006 eV (0.3%), and more held layers by 0.03 eV (1.1%), where the percentages are of those energies' mean size. Vibrations are taken on a rigid slab, so by the reduced mass the stretch of a bond to one of its N, other than H's, can be a quarter or more too low. The film is taken to be this form of the crystal, though it may grow in another, or be amorphous.", "method": "Plane-wave PAW DFT in our DFT code. rev-vdW-DF2 made the structures and vibrations, from starts that learned potentials proposed, and r²SCAN+rVV10, optB88-vdW and RPBE are single points on those structures. optB88-vdW is close kin to rev-vdW-DF2, so their agreement shows little, and RPBE has no dispersion, so it binds large fragments too weakly. A star marks what is adsorbed. Each fragment is alone in its cell on a clean face, where a film that grows is crowded and rough. Energies are electronic, with no zero-point energy unless they say so. The slab is Ta48N48, with its lowest 56 atoms held, in a cell of 1.12 nm² by 25 Å, with a dipole correction. Its k-mesh is 2×2 shifted for structures and 3×3 shifted for energies, which are extrapolated from a Gaussian smearing of 0.2 eV. Each energy had a search for lower electronic states. rev-vdW-DF2's also tested for a magnet, and the other methods have spin only where it found one. Wavenumbers are with the slab held still, so by the reduced mass the stretch of a bond to one of its atoms is too low, by up to about half where that atom is much the lighter. Reactants and products are each at their lowest found, and apart, from runs that aren't among those timed here. Atoms count as bonded within 1.22 times the sum of their covalent radii plus 0.1 Å, and hollows of different stacking aren't told apart.", "search": "The learned potential PET-MAD began 36 scans and 80 guesses with the bonds half made, and refined the lowest. DFT tried 1 of the lowest paths, and a lower one may exist. Moves between sites and conformers are taken to be faster than the step. One calculator jumped between all these structures, which is the likely cause of any warning on its trajectory's energy.", "known_errors": ["Against 15 barriers of small molecules on Ru, Rh, Ir and NiAl, derived from measurements (three are those of functionals that match molecular beams, one of them RPBE), the mean absolute error was 0.41 eV (46% of the mean size) in rev-vdW-DF2, 0.50 (55%) in r²SCAN+rVV10, 0.35 (39%) in optB88-vdW and 0.16 (18%) in RPBE. On average rev-vdW-DF2 put the 7 from the gas 0.56 eV (77%) too low, the 5 splittings on the surface 0.29 eV (31%) too low and the 3 recombinations 0.28 eV (22%) too high. In rev-vdW-DF2, 29 differences between them of over 0.2 eV (0.87 on average) were 58% off, and 86% had the right sign. So rev-vdW-DF2 missed our pass mark (0.2 eV and 25%, with differences under 50% off and 85% right in sign). RPBE met it. Trends between faces are barely tested. No measured case had a halogen, a precursor or a large ligand, or was on Mo or a silicide.", "In all 26 whole reactions that were checked against tabulated enthalpies (of metal halides, carbonyls and RuO₄), all four methods put the way from the gaseous precursor to the film too far uphill, by a mean 1.6 to 1.9 eV a molecule (47% to 57% of the mean size). Their spread doesn't show this error, and how it's shared among the steps is unknown.", "A random 162 steps were searched again on PET-MAD alone, about three times as hard and from another seed. In rev-vdW-DF2 its top was over 0.1 eV lower (about 14% of a typical barrier) in 24, and that much higher in 11. Only 10 of the lower ones were converged saddles that lead to the products, and those were at most 0.5 eV lower.", "As a test of the program alone, VASP made r²SCAN+rVV10 single points on the same structures for 1099 steps of smaller fragments without spin. Its barriers differed from our DFT code's by a mean 0.004 eV (0.6% of their mean size), and by at most 0.03."], "outcome": "On the lowest proposed path DFT found no saddle, and its products relaxed straight back to the reactants. The path may rise further, so the barrier is a lower bound for it. The top is no stationary point: DFT relaxed it with its reacting coordinates held where PET-MAD's path was highest, and with springs on any other bond within the adsorbate that was about to part.", "top_above_the_reactants_eV": {"r²SCAN+rVV10": 2.86, "optB88-vdW": 2.81, "RPBE": 2.93}, "reaction_energy_eV": {"rev-vdW-DF2": 3.1, "r²SCAN+rVV10": 3.23, "optB88-vdW": 3.19, "RPBE": 3.2, "range": "0.13 eV, 4% of their mean size (0.13 eV without RPBE)", "signs": "agree"}, "rates": {"about": "By transition-state theory, at kT/h over the highest in free energy of the top and the two sides, with no tunnelling, diffusion or count of equivalent paths. Where two fragments meet, a constant is per site, and is to be multiplied by both coverages. The adsorbate's atoms vibrate harmonically on a rigid slab, with imaginary modes and those under 50 cm⁻¹ raised to that, which understates the entropy of what is loosely bound.", "°C": [200, 300, 400], "forward": {"rev-vdW-DF2_zero_point_change_to_the_top_eV": -0.08, "rev-vdW-DF2_prefactor_over_the_top_at_300_°C_per_s": "2.7e+13", "log10_rate_constant_per_s": {"rev-vdW-DF2": [-18.6, -12.9, -8.9], "r²SCAN+rVV10": [-20.1, -14.1, -9.9], "optB88-vdW": [-19.6, -13.7, -9.6], "RPBE": [-19.7, -13.8, -9.6], "range": [1.5, 1.2, 1.0], "range_without_RPBE": [1.5, 1.2, 1.0]}}, "backward": "In every method its free energy only falls, so it's at the theory's ceiling of kT/h, about 1e13 per s."}, "in_rev-vdW-DF2": {"apart": {"Ta(NH)F*": "Ta to 1 N and 4 Ta; N to 2 Ta", "Ta(HF)N*": "Ta to 2 N and 4 Ta; N to 1 Ta"}, "along_the_path": {"before": {"eV_against_the_top_on_the_structures_mesh": -2.4, "parting_N3–H4_Å": 1.04, "forming_F2–H4_Å": 3.3, "bonded": "Ta to 2 N and 4 Ta; N to 2 Ta"}, "top": {"eV_against_the_top_on_the_structures_mesh": 0.0, "parting_N3–H4_Å": 2.66, "forming_F2–H4_Å": 0.94, "bonded": "Ta to 2 N and 4 Ta; N to 2 Ta"}}, "at_the_top": {"bonds_to_the_slab_Å": {"Ta1–N(s)": [2.04, 2.06], "Ta1–Ta(s)": [2.71, 3.01, 3.2, 3.27], "N3–Ta(s)": [2.06, 2.13]}, "own_bonds_Å": {"Ta1–F2": 2.29, "Ta1–N3": 1.99, "F2–H4": 0.94}, "bader_charge_e": 0.03, "bader_charges_e": {"Ta1": 1.53, "F2": -0.76, "N3": -1.43, "H4": 0.69}, "work_function_eV": {"clean": 4.28, "with_it": 3.89}, "d_band_centre_of_the_bonded_atoms_when_clean_eV": 0.92, "largest_move_of_a_slab_atom_Å": 0.18, "wavenumbers_cm-1": "601i 145i 80 124 139 179 246 283 310 490 648 3548", "structure_Å": "Ta1 0.00 0.00 0.97; F2 0.20 1.49 2.70; N3 -1.59 1.10 0.51; H4 0.22 2.22 2.11; Ta(s) -1.48 -0.03 -1.29; Ta(s) 0.53 -2.65 -0.86; Ta(s) 0.50 2.57 -0.85; N(s) 0.56 0.51 -0.94; Ta(s) 2.64 -0.05 -0.47; N(s) -0.96 -1.61 0.17; Ta(s) -2.61 2.58 -0.49"}}, "notes": ["In rev-vdW-DF2, r²SCAN+rVV10, optB88-vdW, RPBE the top lies below the reactants or the products, so the barrier is only the rise to the higher of those."], "run_times": ["a search for a fragment's poses with the learned potential PET-MAD (100 atoms): 440 s on 16 vCPUs (Intel Xeon).", "a search for a step's saddles with the learned potential PET-MAD (100 atoms): 1,727 s on 16 vCPUs (AMD EPYC).", "rev-vdW-DF2 search for a saddle and its ends in our DFT code, with the learned potential PET-MAD choosing the steps (100 atoms): 2,499 s on 16 vCPUs (Intel Xeon).", "rev-vdW-DF2 relaxation of a slab in our DFT code (96 atoms): 72 s on 16 vCPUs (AMD EPYC).", "rev-vdW-DF2 single point on a slab in our DFT code, with a search for lower electronic states, 3 runs (96 to 100 atoms): 51 to 1,028 s each on 16 vCPUs (AMD EPYC, Intel Xeon).", "r²SCAN+rVV10 single point on a slab in our DFT code, with a search for lower electronic states, 2 runs (96 to 100 atoms): 304 to 514 s each on 16 vCPUs (AMD EPYC, Intel Xeon).", "optB88-vdW single point on a slab in our DFT code, with a search for lower electronic states, 2 runs (96 to 100 atoms): 78 to 99 s each on 16 vCPUs (AMD EPYC).", "RPBE single point on a slab in our DFT code, with a search for lower electronic states, 2 runs (96 to 100 atoms): 153 to 262 s each on 16 vCPUs (Intel Xeon).", "rev-vdW-DF2 force constants of an adsorbate by finite differences in our DFT code (100 atoms): 622 s on 16 vCPUs (AMD EPYC)."]}